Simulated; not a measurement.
{"formula": "V2Mn2Ga", "space_group": "I4mm", "property": "relaxed structure and formation energy", "method": {"name": "r²SCAN", "program": "dft", "known_error": "On magnetic metals in our tests, it missed measured formation enthalpies by 0.08 eV per atom and volumes by 2% on average. Its competing phases and elements may have used any of our builds. Put on one zero, their energies agreed within 0.13 meV per atom in nine of ten, but about one magnetic run in fifty ended in another state."}, "notes": ["A learned potential took the relaxation's first steps, and DFT finished it. No distortion of lower symmetry was looked for, except any that an order of spins or orbitals brings, so the crystal may be unstable against one.", "The hull is built from a list of measured and predicted phases of these elements, in the same method. Most of those were relaxed by a learned potential and then loosely by DFT, which in a few left the potential's cell as it was.", "In our tests the cohesive energies of 22 transition metals missed by 0.4 eV per atom on average, and a compound carries its elements' errors in proportion.", "The states at the Fermi level are averaged over about 0.1 eV.", "A label such as V1 counts that element's sites, in the structure's order.", "The formation energy is relative to bcc V, antiferromagnetic δ-Mn (lower in r²SCAN than its usual form) and α-Ga.", "Our list of phases has no other structure of this formula, so none was compared.", "r²SCAN can give a metal moments that are too large, or that the real one lacks, and can choose the wrong order.", "r²SCAN's large moments on V or Mn made several metals' volumes over 5% too large in our tests."], "values": {"formation_energy_eV_per_atom": -0.258, "energy_above_hull_meV_per_atom": 30, "cohesive_energy_eV_per_atom": 3.99, "band_gap_eV": 0.0, "states_at_fermi_level_per_eV_per_atom": 0.29, "unenhanced_sommerfeld_coefficient_mJ_per_K2_per_mol_of_atoms": 0.69, "density_g_per_cm3": 6.65, "volume_Å3_per_atom": 14.05, "magnetic_order": "ferrimagnetic", "kind_of_order_is_decided_in_this_method": true, "net_moment_μB_per_formula_unit": 1.1, "dimensions_of_bonding": 3, "is_polar": true, "nearest_neighbours_Å": {"V–Mn": 2.58, "Mn–Ga": 2.65}, "neighbours": {"V1": "8 Mn (4 at 2.58 and 4 at 2.70 Å), 1 Ga at 2.78 Å and 5 V (1 at 2.92 and 4 at 3.13 Å)", "V2": "5 Mn (4 at 2.60 and 1 at 2.93 Å), 4 Ga at 2.66 Å and 5 V (1 at 2.92 and 4 at 3.13 Å)", "Mn1": "5 V (4 at 2.58 and 1 at 2.93 Å), 4 Ga at 2.65 Å and 1 Mn at 2.87 Å", "Mn2": "8 V (4 at 2.60 and 4 at 2.70 Å), 1 Ga at 2.85 Å and 1 Mn at 2.87 Å", "Ga": "5 Mn (4 at 2.65 and 1 at 2.85 Å), 5 V (4 at 2.66 and 1 at 2.78 Å) and 4 Ga at 3.13 Å"}, "lowest_mixture_of_other_formulas": [{"formula": "Mn2VGa", "space_group": "Fm-3m", "share_of_atoms": 0.5, "formation_energy_eV_per_atom": -0.311, "structure_is_from": "the Materials Project"}, {"formula": "V5Mn6Ga", "space_group": "Immm", "share_of_atoms": 0.3, "formation_energy_eV_per_atom": -0.256, "structure_is_from": "Alexandria"}, {"formula": "V3Ga", "space_group": "Fm-3m", "share_of_atoms": 0.2, "formation_energy_eV_per_atom": -0.278, "structure_is_from": "our own calculations"}], "energy_above_that_mixture_meV_per_atom": 30}, "structure": {"cell": {"a": 3.129, "c": 14.352}, "sites": [["V", "2a", 0, 0, 0], ["V", "2a", 0, 0, 0.2036], ["Mn", "2a", 0, 0, 0.408], ["Mn", "2a", 0, 0, 0.608], ["Ga", "2a", 0, 0, 0.8064]], "relaxed_in": "r²SCAN", "before_relaxation": {"source": "a calculated one from the Alexandria database", "space_group": "I4mm", "cell": {"a": 2.932, "c": 14.487}, "sites": [["V", "2a", 0, 0, 0], ["V", "2a", 0, 0, 0.1939], ["Mn", "2a", 0, 0, 0.4143], ["Mn", "2a", 0, 0, 0.6066], ["Ga", "2a", 0, 0, 0.8099]]}}, "notes_on_the_results": {"notes": ["Its electrons could fill whole bands, but these overlap the next by at least 1.41 eV."]}, "run_times": {"relaxation_and_ground_state": ["The learned potential PET-OMat, first guess at the structure, which DFT may not use (5 atoms): 7 s on 4 vCPUs (Intel Xeon).", "r²SCAN single point, 2 runs (5 atoms, spin-polarised): 34 s (144 k-points) and 2.6 min (675 k-points, light settings) on 4 vCPUs (AMD EPYC).", "r²SCAN relaxation, 2 runs (5 atoms, spin-polarised): 19 s (576 k-points, 3 steps) and 43 s (675 k-points, 7 steps) on 4 vCPUs (AMD EPYC).", "r²SCAN relaxation, 5 runs (10 atoms, spin-polarised): from 13 s (315 k-points, 3 steps) to 43 s (288 k-points, 15 steps) on 16 vCPUs (AMD EPYC), summing to 1.9 min.", "r²SCAN single point, 18 runs (spin-polarised): from 9 s (5 atoms, 675 k-points, light settings) to 28 s (10 atoms, 392 k-points, light settings) on 4 vCPUs (AMD EPYC), summing to 5.4 min.", "r²SCAN single point, 16 runs (10 atoms, spin-polarised): from 6 s to 21 s (both of those: 400 k-points, light settings) on 16 vCPUs (AMD EPYC), summing to 3.3 min.", "r²SCAN single point with band energies (5 atoms, 1,600 k-points, bands at 283 k-points, spin-polarised): 13 s on 16 vCPUs (AMD EPYC).", "r²SCAN single point with band energies, 2 runs (5 atoms, 1,600 k-points, spin-polarised): 26 s (bands at 41 k-points) and 28 s (bands at 21 k-points) on 4 vCPUs (AMD EPYC).", "Together these used 2.2 vCPU-hours."]}}